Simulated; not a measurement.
{"formula": "CaMgBr4", "space_group": "C2/m", "property": "one free layer's structure and bands, and the energy to peel it off the crystal", "method": {"name": "r²SCAN+rVV10, with HSE06 for the gap that is marked so", "program": "dft", "known_error": "In our tests its exfoliation energies lay within the wide scatter of measurements for three crystals and 35% under the one measurement for a fourth, the gaps of 11 monolayers were on average a fifth narrower than tunnelling spectra give on a substrate (which itself narrows them), and the ionisation energies of three dichalcogenides were within 0.15 eV of the usual values on a substrate, so that with the narrow gaps their affinities came out 0.4 to 0.6 eV too large, while wide-gap BN's ionisation energy was 1.5 eV too small. Those tests were all without HSE06."}, "notes": ["The layer's values leave out spin–orbit coupling.", "The shortest contact between the crystal's layers is Br–Br.", "The layer was relaxed with about 14 Å of vacuum between its images, keeping its symmetry, and wasn't tested for distortions or unstable vibrations. Its cell is converged to about 0.3% by its stress, with any steps made between relaxations in fixed cells.", "The space group and the ground state are the bulk crystal's, as are the sizes of the errors in the later notes, though their warnings about the method hold for the layer too.", "The remaining notes are on the crystal's structure and ground state.", "The gap of a halide in r²SCAN+rVV10 is typically 25 to 35% too narrow, by our tests."], "caution": "Some of these results are doubtful; see the notes after them.", "structure": {"free_layer": {"layer_group_in_its_standard_setting": "p2/m11", "cell": {"a": 4.009, "b": 7.01, "gamma": 90.0}, "columns": ["element", "x", "y", "height_Å"], "atoms": [["Ca", 0.0, 0.0, 0.0], ["Mg", 0.5, 0.5, 0.0], ["Br", 0.5, 0.8115, -1.559], ["Br", 0.0, 0.3501, -1.507], ["Br", 0.0, 0.6499, 1.507], ["Br", 0.5, 0.1885, 1.559]], "relaxed_in": "r²SCAN+rVV10"}, "bulk_crystal": {"cell": {"a": 14.31, "b": 4.009, "c": 7.01, "beta": 118.88}, "sites": [["Ca", "2a", 0, 0, 0], ["Mg", "2d", 0, 0.5, 0.5], ["Br", "4i", 0.1209, 0, 0.769], ["Br", "4i", 0.3767, 0, 0.6895]], "relaxed_in": "r²SCAN+rVV10", "starting_structure": "a calculated one from the Alexandria database"}}, "values": {"exfoliation_energy_meV_per_Å2": 10.7, "exfoliation_energy_meV_per_atom": 50, "layer_band_gap_eV": 5.28, "layer_gap_is_direct": true, "layer_valence_top_at": "Γ", "layer_conduction_bottom_at": "Γ", "layer_band_gap_hse06_eV": 5.83, "layer_ionisation_energy_eV": 7.82, "layer_electron_affinity_eV": 2.53, "layer_magnetic_order": "none", "layer_thickness_between_outermost_nuclei_Å": 3.12, "layer_strain_when_freed_percent": 0.0, "layer_spacing_in_the_crystal_Å": 6.27, "shortest_contact_between_layers_Å": 3.86}, "ground_state": {"method": "r²SCAN+rVV10", "program": "dft", "energy_above_hull_meV_per_atom": 19, "magnetic_order": "none"}, "notes_on_the_results": {"notes": ["Where the edges lie is less sure than the gap, since other valleys may come close.", "In HSE06, by the DFT code, at the same positions and without spin–orbit coupling, the layer's gap is 5.83 eV, direct or nearly so. The crystal's gap in HSE06 is 5.30 eV."]}, "run_times": {"this_property": ["r²SCAN+rVV10 single point, 9 runs (6 atoms): from 6 s (120 k-points) to 28 s (24 k-points, cell with vacuum) on 4 vCPUs, summing to 2.2 min.", "r²SCAN+rVV10 relaxation in a fixed cell, 3 runs (6 atoms, 24 k-points, cell with vacuum, 4 steps): 9 to 18 s each on 4 vCPUs, summing to 45 s.", "r²SCAN+rVV10 single point with band energies (6 atoms, 24 k-points, bands at 51 k-points, cell with vacuum): 6 s on 16 vCPUs (AMD EPYC).", "r²SCAN+rVV10 single point with band energies (6 atoms, 24 k-points, bands at 11 k-points, cell with vacuum): 24 s on 4 vCPUs (Intel Xeon).", "HSE06 single point with band energies, 2 runs (6 atoms): 10 s (15 k-points, bands at 4 k-points, cell with vacuum) and 11 s (36 k-points, bands at 2 k-points) on 16 vCPUs.", "Together these used 21 vCPU-minutes."]}}